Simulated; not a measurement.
{"formula": "MgGeF4", "space_group": "C2", "property": "relaxed structure and formation energy", "method": {"name": "r²SCAN+rVV10", "program": "dft", "known_error": "On layered crystals in our tests, it missed measured formation enthalpies by 0.08 eV per atom and volumes by 1.9% on average; but in 131 F-rich crystals, r²SCAN+rVV10, mostly without a U, made every volume smaller than the measured one, by 6% on average. Its competing phases and elements may have used any of our builds. Put on one zero, their energies agreed within 0.13 meV per atom in nine of ten, but about one magnetic run in fifty ended in another state."}, "notes": ["A learned potential took the relaxation's first steps, and DFT finished it. No distortion of lower symmetry was looked for, except any that an order of spins or orbitals brings, so the crystal may be unstable against one.", "The hull is built from a list of measured and predicted phases of these elements, in the same method. Most of those were relaxed by a learned potential and then loosely by DFT, which in a few left the potential's cell as it was.", "A label such as Mg1 counts that element's sites, in the structure's order.", "The formation energy is relative to hcp Mg, diamond Ge and F₂ molecules.", "Our list of phases has no other structure of this formula, so none was compared.", "The gap of a halide in r²SCAN+rVV10 is typically 25 to 35% too narrow, by our tests."], "values": {"formation_energy_eV_per_atom": -2.996, "energy_above_hull_meV_per_atom": 92, "cohesive_energy_eV_per_atom": 4.57, "band_gap_eV": 4.87, "gap_is_direct": true, "least_direct_gap_eV": 4.87, "density_g_per_cm3": 3.5, "volume_Å3_per_atom": 13.68, "magnetic_order": "none", "dimensions_of_bonding": 2, "is_polar": true, "nearest_neighbours_Å": {"Ge–F": 1.86, "Mg–F": 1.89}, "neighbours": {"Mg1": "6 F (2 at 1.90, 2 at 2.01 and 2 at 2.03 Å) [MgF₆ octahedron, angles 86 to 95°]", "Mg2": "6 F (2 at 1.89, 2 at 2.04 and 2 at 2.10 Å) [MgF₆ octahedron, uneven bonds, angles 73 to 106°]", "Ge": "3 F (1 at 1.86, 1 at 1.88 and 1 at 1.98 Å) [GeF₃ trigonal pyramid]", "F1": "1 Ge at 1.98 Å and 2 Mg at 2.03 and 2.10 Å", "F2": "2 Mg at 1.89 and 1.90 Å (130° apart)", "F3 and F4": "1 Ge at 1.86 to 1.88 Å and 1 Mg at 2.01 to 2.04 Å"}, "shortest_distances_of_other_pairs_Å": {"Mg–Ge": 3.14, "Mg–Mg": 3.44, "Ge–Ge": 3.73}, "lowest_mixture_of_other_formulas": [{"formula": "MgGeF6", "space_group": "R-3", "share_of_atoms": 0.667, "formation_energy_eV_per_atom": -3.18, "structure_is_by_analogy": true}, {"formula": "MgF2", "space_group": "P4_2/mnm", "share_of_atoms": 0.25, "formation_energy_eV_per_atom": -3.872, "structure_is_from": "the Materials Project"}, {"formula": "Ge", "share_of_atoms": 0.083}], "energy_above_that_mixture_meV_per_atom": 92}, "structure": {"cell": {"a": 13.432, "b": 5.554, "c": 4.689, "beta": 110.22}, "sites": [["Mg", "2a", 0, 0, 0], ["Mg", "2b", 0, 0.4521, 0.5], ["Ge", "4c", 0.1938, 0.8059, 0.6624], ["F", "4c", 0.0592, 0.7438, 0.3224], ["F", "4c", 0.063, 0.2302, 0.3086], ["F", "4c", 0.1321, 0.9841, 0.8923], ["F", "4c", 0.1454, 0.5323, 0.8095]], "relaxed_in": "r²SCAN+rVV10", "before_relaxation": {"source": "a calculated one from the Alexandria database", "space_group": "P1", "cell": {"a": 4.86, "b": 5.706, "c": 7.375, "alpha": 68.36, "beta": 71.52, "gamma": 90}, "sites": [["Mg", "1a", 0, 0, 0], ["Mg", "1a", 0.4982, 0.5508, 0.0027], ["Ge", "1a", 0.2888, 0.0066, 0.3818], ["Ge", "1a", 0.7062, 0.3816, 0.6174], ["F", "1a", 0.1906, 0.7165, 0.1231], ["F", "1a", 0.2057, 0.201, 0.1174], ["F", "1a", 0.3576, 0.148, 0.736], ["F", "1a", 0.4768, 0.6104, 0.7149], ["F", "1a", 0.5143, 0.3307, 0.2908], ["F", "1a", 0.6436, 0.8944, 0.2645], ["F", "1a", 0.7892, 0.3099, 0.8831], ["F", "1a", 0.8138, 0.8237, 0.8822]]}}, "notes_on_the_results": {"notes": ["The crystal's relaxation began in space group P1 with 12 atoms in the primitive cell, and ended within 0.03 Å of the higher symmetry of space group C2.", "Through its 6 F, Mg1 shares corners with 4 Mg (Mg–F–Mg 130 to 137°) and 4 Ge. Through its 6 F, Mg2 shares edges with 2 Ge, and corners with 4 Mg (Mg–F–Mg 130 to 137°). Through its 3 F, Ge shares an edge with 1 Mg, and corners with 2 Mg.", "The strongest bonds, judged by their lengths, form layers, and the shortest contact between those is F–F at 2.84 Å.", "No moments survive from a start with parallel spins.", "The band gap is direct, at Γ."]}, "run_times": {"relaxation_and_ground_state": ["The learned potential PET-MAD, first guess at the structure, which DFT may not use (12 atoms): 16 s on 4 vCPUs (AMD EPYC).", "r²SCAN+rVV10 single point (12 atoms, 60 k-points, spin-polarised): 8 s on 16 vCPUs (AMD EPYC).", "r²SCAN+rVV10 relaxation, 2 runs (12 atoms): 15 s (240 k-points, 2 steps) and 16 s (60 k-points, 9 steps) on 16 vCPUs (AMD EPYC).", "r²SCAN+rVV10 single point with band energies (12 atoms, 72 k-points, bands at 214 k-points): 18 s on 16 vCPUs (AMD EPYC).", "r²SCAN+rVV10 single point with band energies (12 atoms, 72 k-points, bands at 7 k-points): 21 s on 4 vCPUs (AMD EPYC).", "Together these used 18 vCPU-minutes."]}}